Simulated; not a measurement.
{"formula": "Y2CoSn2", "space_group": "C2/m", "property": "magnetic moments under pressure", "method": {"name": "r²SCAN, from cells of slightly less and more volume with the shape and atoms relaxed, at 0 K", "program": "dft", "known_error": "In our tests of r²SCAN on three strongly magnetic metals, the net moment's fall with pressure was within 12% of the measured one in two of them, but three times too small in YFe₂, and in 29 crystals whose d ln m/d ln V was 1 or more, another meta-GGA found no magnetic order in half, and typically differed by a factor of two in the rest."}, "notes": ["The values leave out spin–orbit coupling.", "The remaining notes are on the crystal's structure and ground state.", "r²SCAN puts the magnetic metals Cr, Fe and Co too low in energy beside many of their compounds, so one that has been made can seem unstable, most of all where that element is among its competing phases.", "r²SCAN can give a metal moments that are too large, or that the real one lacks, and can choose the wrong order."], "structure": {"cell": {"a": 10.976, "b": 4.382, "c": 10.911, "beta": 116.53}, "sites": [["Y", "4i", 0.0002, 0, 0.1691], ["Y", "4i", 0.1879, 0, 0.6222], ["Co", "4i", 0.2804, 0, 0.1708], ["Sn", "4i", 0.3377, 0, 0.9436], ["Sn", "4i", 0.4747, 0, 0.6195]], "relaxed_in": "r²SCAN", "starting_structure": "a calculated one from the Open Quantum Materials Database"}, "values": {"log_moment_slope_with_log_volume": 1.69, "hydrostatic_bulk_modulus_GPa": 76.3}, "ground_state": {"method": "r²SCAN", "program": "dft", "energy_above_hull_meV_per_atom": 62, "magnetic_order": "antiferromagnetic"}, "notes_on_the_results": {"notes": ["With 2% less and more volume (steps of 0.02 in ln V), and the shape and atoms relaxed, in the same magnetic order, the pressure changes by +1.59 and −1.46 GPa, which is a bulk modulus of 76.3 GPa. Each 1% of volume changes a by 0.36%, b by 0.27% and c by 0.37%, and the angles too.", "The integral of the spin density's size, which is 0.43 μB per atom, changes by −3.54% when squeezed and by +3.24% when stretched, so d ln m/d ln V is 1.69."]}, "run_times": {"this_property": ["r²SCAN relaxation in a fixed cell, 9 runs (20 atoms, 200 k-points, spin-polarised): from 2.2 min (3 steps) to 4.6 min (5 steps) on 16 vCPUs (AMD EPYC), summing to 27 min."]}}